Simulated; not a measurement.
{"material": "amorphous SiO₂/largely crystalline HfO₂ with an oxide layer of 75% Al and 25% Ho", "family": "dipole layers between amorphous silica and largely crystalline hafnia", "design": {"dopant": "Al", "codopant": "Ho", "share": 25}, "added_cations_1e14_per_cm2": {"Al": 5.44, "Ho": 1.81}, "method": "Learned potentials made this structure. NEP89 quenched the two films, and PET-MAD relaxed them, and then, with every mass set to 25 u, melted the middle of the stack at 5000 K, held it at 3200 K for 4.5 ps, cooled it to 1400 K in 9 ps and then to 100 K, and relaxed it. r²SCAN in our DFT code at 500 eV (PAW, Γ point, dipole correction) then relaxed it for up to 12 steps, towards 0.12 eV/Å. Atoms tagged 0 stayed where the potentials put them, and those tagged 2 moved as one body. The undoped stacks' and crystalline oxides' values were calculated beforehand in our DFT code, with the same PAW files. A threshold shift is the vacuum step of a blank, which is the same stack with a layer of HfO₂, less this stack's. The learned potential is poor for open 4f shells, so it melted Y in place of Ho, and only the DFT relaxation tells the two apart. There Ho is trivalent, with its 4f electrons held in the core, so their levels are left out of the gap.", "check_against_measurements": "This method missed its check: for six elements, differences between mean shifts were 0.32 V off, where 0.25 was allowed and predicting no change gives 0.44. That supports a large change's direction, and not its size. The other quantities are unchecked. Measured with Al alone, in other stacks: +40 mV for each 10¹⁴/cm² (Suarez-Segovia et al., IEEE Electron Device Letters), and +0.12 V for 0.56 nm of its oxide (Zheng et al., IEEE Transactions on Electron Devices, 2022). No measured shift was compared for Ho.", "limits": "There is no silicon channel, gate metal or fixed charge, and the layer was put at the interface by hand. The potentials have no explicit long-range electrostatics. PET-MAD's energies favour large dipoles more than r²SCAN's do, so it probably exaggerates differences between layers. The slab's free faces can set its gap. The melt's height is fixed by an assumed volume for each oxide, which the added thickness mostly repeats.", "note": "This is one small glass. Its step scatters from glass to glass by 0.6 to 1.2 V, depending on the layer, so only the mean of many is a prediction. A state's shares are as our DFT code divides it among the atoms, and another division would give other shares.", "caution": "Some of these results are doubtful; see the notes after them.", "zero_of_the_shifts": "The blank only adds HfO₂ to HfO₂, which should shift nothing, yet its vacuum step lies 0.26 ± 0.05 V from that of the stack with no layer, for an unknown cause. So the zero of these shifts is unsure by about that much, and those from the blank were mostly more negative than the measured ones.", "threshold_shift_of_all_cells_V": {"mean": 0.084, "standard_error": 0.072, "cells": 127, "mean_from_the_stack_with_no_layer": 0.348}, "r2SCAN": {"vacuum_step_hafnia_less_silica_eV": -2.183, "slab_gap_eV": 3.794, "highest_filled_state_shares": {"Si": 0.03, "O": 0.95, "Hf": 0.0, "Al": 0.0, "Ho": 0.01}, "lowest_empty_state_shares": {"Si": 0.0, "O": 0.39, "Hf": 0.61, "Al": 0.0, "Ho": 0.0}, "threshold_shift_V": 0.161, "largest_force_left_eV_per_angstrom": 0.075, "dopants": {"Al": {"effective_coordination_number": 4.07, "oxygen_bond_angstrom": 1.778, "share_of_its_oxygens_on_Si": 0.73, "share_of_its_oxygens_on_Hf": 0.36}, "Ho": {"effective_coordination_number": 5.38, "oxygen_bond_angstrom": 2.285, "share_of_its_oxygens_on_Si": 0.69, "share_of_its_oxygens_on_Hf": 0.31}}, "Si_O_Si_bridges": 38, "oxygens_on_one_Si": 20, "O_O_bonds": 0}, "structure_from_the_learned_potentials": {"cell_angstrom": [10.5, 10.5, 29.0], "elements": "Si O Si O Si O Si Si O O O Si O Si O O O Si O O O O Si O Si O O O O Si O O O O O O Si Si Si Si Si O O O O O Si O O O O O O O O O Si O O O Si Si O O O Si O Si O O Si Si O O Hf Hf O O Hf O Hf O O O O Hf Hf O Hf O Hf O O Hf O O O O O Hf O Hf O O O O Hf O O O O Hf O O Hf O O Hf Hf O O Hf O Hf Hf O Hf O O O Hf O O O Hf O O O O O O Hf Hf O Al Al Ho O O O Al O Ho Al Al Al O O O O O O O O", "tags": "01010000111111011111110110011001001011101000011110000010000101001101001012122112212112211222111221112121111122121111221112221212122122122212122211111111111111111111", "positions_angstrom": [[3.743, 9.258, 7.489], [6.192, 2.326, 10.887], [0.996, 9.025, 6.647], [1.556, 2.094, 14.788], [5.669, 6.847, 7.655], [3.729, 0.395, 7.702], [1.188, 6.043, 6.328], [9.689, 3.949, 6.096], [8.994, 6.331, 14.5], [0.117, 9.69, 12.496], [8.071, 1.762, 12.698], [8.737, 1.144, 9.546], [9.605, 7.733, 11.143], [0.373, 6.672, 11.241], [6.398, 7.084, 9.08], [5.833, 3.081, 13.312], [3.666, 6.806, 14.985], [6.464, 1.81, 12.37], [0.245, 5.247, 10.351], [8.91, 10.321, 10.5], [6.657, 4.522, 9.497], [7.347, 3.161, 15.33], [3.985, 4.706, 6.449], [9.693, 3.643, 13.078], [8.388, 2.475, 16.33], [5.349, 4.508, 5.524], [6.988, 3.467, 7.357], [9.005, 2.502, 10.455], [6.98, 1.169, 19.658], [10.188, 5.199, 8.762], [9.614, 4.097, 7.724], [1.672, 10.202, 10.467], [8.946, 6.193, 9.047], [3.477, 3.138, 6.688], [1.538, 7.547, 10.496], [4.702, 2.614, 8.769], [2.83, 1.905, 13.79], [8.193, 6.848, 15.828], [5.488, 3.47, 9.936], [4.295, 1.884, 7.385], [9.426, 2.4, 12.025], [2.595, 9.152, 6.34], [4.532, 5.652, 7.7], [8.241, 4.316, 5.391], [0.747, 9.041, 8.258], [4.478, 4.255, 10.902], [5.179, 6.84, 14.398], [8.047, 9.126, 12.76], [5.308, 5.573, 13.359], [8.18, 1.117, 6.353], [0.695, 7.567, 5.981], [9.844, 1.242, 8.362], [0.072, 10.287, 6.159], [0.232, 5.026, 5.51], [2.504, 0.622, 12.823], [2.716, 5.594, 5.924], [6.854, 4.629, 6.206], [5.634, 1.477, 6.572], [7.288, 1.22, 8.764], [5.826, 0.411, 12.718], [9.772, 1.103, 6.711], [9.24, 9.204, 11.712], [5.046, 8.304, 7.152], [3.22, 8.6, 8.882], [7.604, 5.885, 11.396], [7.434, 5.95, 9.777], [6.85, 6.189, 6.716], [1.754, 8.835, 9.551], [0.929, 5.877, 7.939], [10.278, 2.436, 5.912], [1.199, 0.254, 11.921], [7.044, 1.832, 7.268], [5.416, 8.23, 13.653], [2.972, 3.073, 21.596], [5.355, 1.736, 18.625], [1.723, 6.565, 23.182], [5.826, 4.82, 23.606], [9.506, 8.469, 19.7], [2.954, 10.003, 19.465], [0.577, 4.816, 23.609], [1.724, 3.068, 23.182], [4.475, 10.331, 18.126], [8.221, 3.067, 21.597], [3.796, 3.071, 18.173], [1.487, 4.639, 19.703], [9.635, 8.316, 22.078], [6.973, 3.068, 23.183], [6.317, 3.557, 18.81], [2.356, 2.838, 19.451], [0.579, 8.316, 23.603], [4.386, 8.32, 22.078], [5.5, 10.069, 21.793], [4.069, 5.041, 19.902], [4.966, 4.882, 17.916], [6.651, 6.546, 15.305], [0.579, 1.318, 23.605], [8.22, 6.571, 21.596], [9.509, 1.452, 19.922], [4.974, 4.295, 16.055], [4.622, 10.449, 15.985], [3.02, 4.821, 23.555], [5.508, 8.133, 18.339], [0.249, 6.564, 21.793], [3.067, 3.343, 13.131], [4.18, 8.257, 19.917], [3.975, 1.342, 20.062], [8.57, 10.261, 19.394], [1.901, 8.627, 18.393], [0.251, 3.068, 21.792], [2.97, 10.067, 21.595], [8.997, 6.278, 17.163], [9.636, 4.816, 22.079], [0.808, 6.471, 18.343], [6.256, 6.393, 18.22], [10.179, 8.018, 17.766], [1.008, 3.039, 17.804], [8.27, 1.321, 23.554], [1.722, 10.066, 23.18], [2.732, 7.865, 16.385], [9.78, 2.161, 15.573], [9.882, 10.052, 17.651], [9.636, 1.318, 22.079], [5.828, 1.318, 23.608], [6.972, 6.569, 23.181], [8.114, 2.994, 19.542], [3.021, 8.318, 23.553], [2.534, 6.356, 19.558], [3.02, 1.32, 23.548], [5.517, 1.634, 16.646], [8.267, 4.819, 23.551], [4.386, 4.819, 22.079], [9.374, 4.563, 19.837], [8.271, 8.318, 23.555], [8.22, 10.07, 21.597], [10.417, 4.683, 18.106], [5.5, 3.068, 21.794], [2.971, 6.568, 21.596], [5.829, 8.321, 23.605], [8.77, 3.438, 17.602], [0.247, 10.067, 21.793], [7.138, 9.339, 18.148], [4.388, 1.318, 22.077], [6.974, 10.068, 23.184], [5.5, 6.57, 21.791], [4.467, 4.195, 12.607], [6.546, 9.526, 13.482], [7.606, 5.036, 13.284], [1.706, 0.926, 18.928], [4.152, 1.558, 14.696], [2.644, 9.94, 16.034], [7.767, 9.922, 16.52], [8.585, 8.414, 16.111], [0.923, 1.029, 16.81], [0.239, 3.292, 14.567], [5.542, 2.852, 15.266], [0.316, 6.308, 14.519], [0.835, 7.537, 15.782], [6.579, 10.08, 15.22], [3.549, 6.506, 17.797], [0.353, 1.651, 11.986], [0.68, 6.369, 12.803], [7.994, 1.084, 17.047], [4.828, 8.457, 16.523], [0.509, 4.786, 15.386]]}, "structure_after_r2SCAN": {"cell_angstrom": [10.5, 10.5, 29.0], "elements": "Si O Si O Si O Si Si O O O Si O Si O O O Si O O O O Si O Si O O O O Si O O O O O O Si Si Si Si Si O O O O O Si O O O O O O O O O Si O O O Si Si O O O Si O Si O O Si Si O O Hf Hf O O Hf O Hf O O O O Hf Hf O Hf O Hf O O Hf O O O O O Hf O Hf O O O O Hf O O O O Hf O O Hf O O Hf Hf O O Hf O Hf Hf O Hf O O O Hf O O O Hf O O O O O O Hf Hf O Al Al Ho O O O Al O Ho Al Al Al O O O O O O O O", "tags": "01010000111111011111110110011001001011101000011110000010000101001101001012122112212112211222111221112121111122121111221112221212122122122212122211111111111111111111", "positions_angstrom": [[3.743, 9.258, 7.489], [6.203, 2.455, 10.785], [0.996, 9.025, 6.647], [1.408, 2.246, 14.64], [5.669, 6.847, 7.655], [3.729, 0.395, 7.702], [1.188, 6.043, 6.328], [9.689, 3.949, 6.096], [8.77, 6.331, 14.296], [0.026, 9.678, 12.499], [7.941, 1.833, 12.642], [8.727, 1.157, 9.523], [9.565, 7.74, 11.093], [0.328, 6.67, 11.194], [6.398, 7.084, 9.08], [5.636, 3.144, 13.128], [3.434, 6.902, 14.683], [6.349, 1.881, 12.243], [0.234, 5.229, 10.341], [8.892, 10.339, 10.479], [6.665, 4.567, 9.406], [7.145, 3.237, 15.08], [3.985, 4.706, 6.449], [9.572, 3.72, 12.97], [8.18, 2.526, 16.068], [5.349, 4.508, 5.524], [6.988, 3.467, 7.357], [8.951, 2.539, 10.395], [6.691, 1.268, 19.373], [10.188, 5.199, 8.762], [9.614, 4.097, 7.724], [1.584, 10.189, 10.447], [8.946, 6.193, 9.047], [3.477, 3.138, 6.688], [1.516, 7.537, 10.482], [4.702, 2.614, 8.769], [2.645, 2.02, 13.607], [7.94, 6.916, 15.573], [5.473, 3.562, 9.836], [4.295, 1.884, 7.385], [9.313, 2.445, 11.968], [2.595, 9.152, 6.34], [4.532, 5.652, 7.7], [8.241, 4.316, 5.391], [0.747, 9.041, 8.258], [4.406, 4.36, 10.712], [4.954, 6.923, 14.116], [7.931, 9.139, 12.66], [5.122, 5.638, 13.123], [8.18, 1.117, 6.353], [0.695, 7.567, 5.981], [9.844, 1.242, 8.362], [0.072, 10.287, 6.159], [0.232, 5.026, 5.51], [2.372, 0.658, 12.75], [2.716, 5.594, 5.924], [6.854, 4.629, 6.206], [5.634, 1.477, 6.572], [7.288, 1.22, 8.764], [5.695, 0.473, 12.503], [9.772, 1.103, 6.711], [9.172, 9.199, 11.668], [5.046, 8.304, 7.152], [3.22, 8.6, 8.882], [7.564, 5.885, 11.358], [7.437, 5.966, 9.746], [6.85, 6.189, 6.716], [1.745, 8.825, 9.541], [0.929, 5.877, 7.939], [10.278, 2.436, 5.912], [1.071, 0.25, 11.875], [7.044, 1.832, 7.268], [5.22, 8.312, 13.384], [2.631, 3.168, 21.26], [5.082, 1.84, 18.35], [1.382, 6.66, 22.846], [5.486, 4.915, 23.27], [9.231, 8.598, 19.404], [2.683, 10.084, 19.132], [0.236, 4.911, 23.272], [1.383, 3.163, 22.846], [4.226, 10.42, 17.831], [7.88, 3.162, 21.26], [3.522, 3.162, 17.85], [1.227, 4.707, 19.333], [9.294, 8.41, 21.742], [6.632, 3.163, 22.846], [6.05, 3.655, 18.488], [2.063, 2.902, 19.102], [0.238, 8.411, 23.266], [4.045, 8.415, 21.742], [5.16, 10.164, 21.456], [3.787, 5.124, 19.581], [4.698, 4.976, 17.606], [6.412, 6.619, 15.04], [0.238, 1.413, 23.269], [7.88, 6.666, 21.259], [9.226, 1.554, 19.589], [4.754, 4.388, 15.755], [4.431, 10.54, 15.706], [2.679, 4.916, 23.218], [5.255, 8.216, 18.038], [-0.092, 6.659, 21.456], [2.864, 3.417, 12.866], [3.871, 8.327, 19.587], [3.654, 1.431, 19.735], [8.274, 10.382, 19.067], [1.632, 8.741, 18.029], [-0.09, 3.163, 21.456], [2.629, 10.162, 21.258], [8.724, 6.364, 16.921], [9.295, 4.911, 21.743], [0.538, 6.573, 18.07], [5.993, 6.481, 17.912], [9.901, 8.093, 17.486], [0.732, 3.056, 17.49], [7.93, 1.416, 23.218], [1.381, 10.161, 22.843], [2.488, 7.982, 16.062], [9.566, 2.163, 15.32], [9.571, 10.124, 17.274], [9.295, 1.413, 21.742], [5.487, 1.413, 23.271], [6.631, 6.664, 22.845], [7.854, 3.112, 19.209], [2.68, 8.413, 23.216], [2.269, 6.439, 19.224], [2.679, 1.415, 23.211], [5.329, 1.71, 16.397], [7.926, 4.914, 23.214], [4.045, 4.914, 21.743], [9.099, 4.661, 19.514], [7.93, 8.414, 23.218], [7.879, 10.164, 21.26], [10.199, 4.76, 17.758], [5.159, 3.163, 21.457], [2.63, 6.663, 21.259], [5.488, 8.416, 23.269], [8.545, 3.539, 17.29], [-0.094, 10.162, 21.456], [6.886, 9.403, 17.832], [4.047, 1.413, 21.74], [6.633, 10.163, 22.847], [5.159, 6.665, 21.455], [4.28, 4.27, 12.395], [6.388, 9.573, 13.258], [7.372, 5.004, 13.196], [1.402, 0.97, 18.619], [3.978, 1.69, 14.482], [2.43, 10.05, 15.715], [7.618, 10.007, 16.249], [8.352, 8.471, 15.801], [0.693, 1.036, 16.523], [0.057, 3.377, 14.455], [5.334, 2.927, 15.033], [0.073, 6.341, 14.391], [0.573, 7.625, 15.546], [6.388, 10.158, 14.982], [3.28, 6.593, 17.466], [0.207, 1.636, 11.968], [0.616, 6.356, 12.751], [7.744, 1.178, 16.834], [4.584, 8.544, 16.233], [0.222, 4.851, 15.366]]}, "notes_on_the_results": {"known_limit": "Where our DFT code holds a lanthanide's 4f shell in the core, it uses pslibrary's PAW files with an added f projector. That projector was set by agreement with VASP, so a repeat in VASP isn't wholly independent. "}, "run_times": ["melt and quench of 2 cells with the learned potential PET-MAD, 64 runs (164 atoms): 3,241 to 6,886 s each on 4 vCPUs (AMD EPYC, Intel Xeon).", "r²SCAN relaxation in our DFT code, 128 runs (164 atoms): 120 to 968 s each on 16 vCPUs (AMD EPYC, Intel Xeon).", "HSE06 single point in our DFT code, 4 runs (164 atoms): 566 to 756 s each on 16 vCPUs (AMD EPYC, Intel Xeon)."]}